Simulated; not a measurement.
{"formula": "Cu12As4S13", "space_group": "I-43m", "property": "band gap", "method": {"name": "HSE06, without phonons or spin–orbit coupling", "program": "dft", "known_error": "In our tests HSE06 and r²SCAN disagreed on which magnets are half-metals, as on Co₂MnSi and Co₂FeSi, and we have no test of one spin's gap against measurement."}, "notes": ["HSE06 exaggerates a metal's splitting of the spins, and can make a half-metal of one that really has no such gap, or no moments.", "The calculation keeps the crystal's symmetry, so it could miss a gap that needs orbitals or charges to order, or atoms to pair."], "caution": "The crystal's structure or ground state is in some doubt; see the notes after the results.", "values": {"band_gap_eV": 0.0, "gap_of_one_spin_eV": 2.5, "sizes_of_the_largest_moments_within_atomic_spheres_μB": {"Cu": 0.15}}, "measured": ["Measured on Cu12As4S13 (I-43m): band gap 1.75 eV (nanostructure)."], "structure": {"cell": {"a": 10.147}, "sites": [["Cu", "12d", 0.25, 0.5, 0], ["Cu", "12e", 0.2218, 0, 0], ["As", "8c", 0.2366, 0.2366, 0.2366], ["S", "2a", 0, 0, 0], ["S", "24g", 0.1199, 0.1199, 0.6399]], "relaxed_in": "r²SCAN", "starting_structure": "a calculated one from the Materials Project"}, "ground_state": {"method": "r²SCAN", "program": "dft", "energy_above_hull_meV_per_atom": 15, "band_gap_eV": 0.0, "magnetic_order": "ferromagnetic", "kind_of_order_is_decided_in_this_method": false}, "notes_on_the_results": {"notes": ["It is a half-metal in HSE06: the majority spin has a gap of 2.50 eV, with the Fermi level about 0.2 eV above the gap's lower edge.", "In r²SCAN it isn't a half-metal.", "The remaining notes are on the crystal's structure and ground state.", "The magnetic order is undecided, since the lowest states are too close to rank with confidence. DFT often gives a metal weak moments that the real one lacks, so this one's may not be real.", "The ground state's Fermi level lies about 0.3 eV below a gap of about 1.3 eV, with 2 holes between them for every 29 atoms."]}, "run_times": {"this_property": ["HSE06 single point with band energies (29 atoms, 3×3×3 k-mesh, bands at 5 k-points, spin-polarised): 10 min on 32 vCPUs (AMD EPYC).", "PBEsol+U single point (29 atoms, 2×2×2 k-mesh, spin-polarised): 18 s on 4 vCPUs (AMD EPYC).", "HSE06 single point (29 atoms, 3×3×3 k-mesh, spin-polarised): 13 min on 16 vCPUs (AMD EPYC).", "Together these used 8.9 vCPU-hours."]}}